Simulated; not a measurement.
{"material": "AlN with La on 16.7% of the cation sites, with the dopants filling whole columns along c, stress-free", "wanted": "its permittivity, stiffness and piezoelectric constants", "series": ["AlN with 8 La on cation sites, in a cell of 48 formula units, stress-free: the dopants' arrangement changes", "AlN with 8 X on cation sites, in a cell of 48 formula units, with the dopants filling whole columns along c, stress-free: the element X changes", "AlN with n La on cation sites, in a cell of 48 formula units, with the dopants filling whole columns along c, stress-free: the number n changes"], "method": "Plane-wave PAW DFT in our DFT code, at 0 K, in a neutral periodic cell of 48 formula units, Al40La8N48, with a smooth cutoff centred at 570 eV (510 in HSE06). Structures were searched with the learned potential PET-MAD, and relaxed on the forces of r²SCAN+rVV10. The cell's a and c are relaxed, and it keeps its hexagonal shape. Values in r²SCAN, PBEsol, LDA and HSE06 are each relaxed again in that functional, on its own lattice. Gaps are between the last filled and the first empty level on four k-points that include Γ, after a search for lower electronic states. Optical permittivities and Born charges are by perturbation theory, on k-points that our DFT code refines. The ions' harmonic response, the stiffness and the Berry phases are by finite differences on the k-point (¼, ¼, ¼), and in HSE06 on those four points.", "definitions": "Permittivities are relative and at fixed strain, stiffnesses are at fixed field, and piezoelectric constants are the proper ones. All are those of one domain, with no part from moving walls, hopping defects or a change of phase. Axis 3 is c, from a cation to the anion that it bonds along c, and the tensors are averaged about it. d33f = e33/C33 and e31f = e31 − e33·C13/C33 are a clamped film's, kt² = e33²/(e33² + ε₀·ε33·C33), and the sound speed is the longitudinal one at open circuit. The effective polar frequency is that at which one vibration with all the Born charges' strength would give the ions' part of the permittivity. The shifts are means along axis 3, for a field or a strain along it, and linearity is tested only there. Coordinations are Hoppe's effective ones.", "known_errors": ["Mean errors of r²SCAN+rVV10 against measurements at room temperature, with marks that were set beforehand: undoped wurtzites' stiffness, 5% on 15 values (mark 10%); undoped wurtzites' piezoelectric constants, 17% on 6 values (mark 20%); undoped wurtzites' static permittivity, 8% on 5 values (mark 15%); AlScN's stiffness, 5% on 14 values (mark 10%) and 8% on 6 changes with doping (mark 50%); AlScN's piezoelectric constants e, 10% on 11 values (mark 20%) and 22% on 2 changes with doping (mark 50%); AlScN's piezoelectric constants d, 13% on 7 values (mark 30%); d33 in wurtzite alloys other than AlScN, 57% on 4 values (mark 30%), which misses; their gain in d33, 37% on 6 changes with doping (mark 50%); AlN alloys' coupling, 36% on 7 values (mark 30%) and 65% on 2 changes with doping (mark 50%), which misses; AlN alloys' sound speed, 6% on 5 values (mark 7%) and 20% on 3 changes with doping (mark 50%); AlN alloys' static permittivity, 19% on 8 values (mark 20%); wurtzites' optical permittivity, 12% on 11 values (mark 10%) and 37% on 5 changes with doping (mark 50%), which misses.", "For AlN and its alloys alone, the sizes were off by these amounts: static permittivity −35 to +15% (9 values); constants e −13 to +24% (14 values); constants d −22 to +28% (9 values); coupling −4 to +94% (7 values); stiffness −16 to +14% (19 values); optical permittivity −6 to −3% (3 values).", "Most alloys' measured values are films' or resonators', and laboratories differ by up to about half, so that error may not all be the method's. Strained films, GaN's piezoelectric constants and hosts other than AlN, GaN and ZnO weren't checked against measurements.", "Against denser k-meshes, in three alloys, the semilocal permittivities, stiffnesses and e33 moved by 0.2% at most, and the shears' e by under 2%.", "In 8 polar cells VASP, along our DFT code's patterns of shifts, differed on average by 12.6% in the ions' part of ε33, 1.2% in e33 and 0.3% in C33.", "In 12 nitride alloys, the standard deviation between two or three quasi-random arrangements was 0 to 8% in e33, 1 to 12% in d33f and 0 to 5% in ε33."], "phases": {"wurtzite": {"static_permittivity_33": {"r²SCAN+rVV10": 11.98, "r²SCAN": 12.08, "PBEsol": 12.84, "LDA": 12.54, "HSE06": 11.77}, "static_permittivity_11": {"r²SCAN+rVV10": 11.53, "r²SCAN": 11.55, "PBEsol": 12.22, "LDA": 12.04, "HSE06": 11.21}, "optical_permittivity_33": {"r²SCAN+rVV10": 5.07, "r²SCAN": 5.05, "PBEsol": 5.56, "LDA": 5.48, "HSE06": 4.86}, "optical_permittivity_11": {"r²SCAN+rVV10": 5.13, "r²SCAN": 5.1, "PBEsol": 5.64, "LDA": 5.57, "HSE06": 4.91}, "e33_C_per_m2": {"r²SCAN+rVV10": 0.9, "r²SCAN": 0.86, "PBEsol": 1.02, "LDA": 1.05, "HSE06": 0.93}, "e31_C_per_m2": {"r²SCAN+rVV10": -0.49, "r²SCAN": -0.47, "PBEsol": -0.54, "LDA": -0.56, "HSE06": -0.5}, "e15_C_per_m2": {"r²SCAN+rVV10": -0.54, "r²SCAN": -0.52, "PBEsol": -0.57, "LDA": -0.6, "HSE06": -0.53}, "d33_pm_per_V": {"r²SCAN+rVV10": 3.5, "r²SCAN": 3.3, "PBEsol": 4.3, "LDA": 4.2, "HSE06": 3.6}, "d31_pm_per_V": {"r²SCAN+rVV10": -1.9, "r²SCAN": -1.9, "PBEsol": -2.4, "LDA": -2.3, "HSE06": -2.0}, "d15_pm_per_V": {"r²SCAN+rVV10": -6.6, "r²SCAN": -6.2, "PBEsol": -7.5, "LDA": -7.7, "HSE06": -6.3}, "d33f_pm_per_V": {"r²SCAN+rVV10": 2.46, "r²SCAN": 2.38, "PBEsol": 3.0, "LDA": 2.93, "HSE06": 2.55}, "e31f_C_per_m2": {"r²SCAN+rVV10": -0.72, "r²SCAN": -0.69, "PBEsol": -0.82, "LDA": -0.85, "HSE06": -0.75}, "thickness_coupling_kt2_percent": {"r²SCAN+rVV10": 2.0, "r²SCAN": 1.9, "PBEsol": 2.6, "LDA": 2.7, "HSE06": 2.2}, "C33_GPa": {"r²SCAN+rVV10": 365, "r²SCAN": 361, "PBEsol": 340, "LDA": 359, "HSE06": 363}, "C11_GPa": {"r²SCAN+rVV10": 291, "r²SCAN": 290, "PBEsol": 272, "LDA": 284, "HSE06": 292}, "C12_GPa": {"r²SCAN+rVV10": 134, "r²SCAN": 131, "PBEsol": 129, "LDA": 136, "HSE06": 131}, "C13_GPa": {"r²SCAN+rVV10": 95, "r²SCAN": 94, "PBEsol": 95, "LDA": 100, "HSE06": 96}, "C44_GPa": {"r²SCAN+rVV10": 83, "r²SCAN": 83, "PBEsol": 76, "LDA": 78, "HSE06": 84}, "sound_speed_along_c_km_per_s": {"r²SCAN+rVV10": 9.43, "r²SCAN": 9.39, "PBEsol": 9.13, "LDA": 9.28, "HSE06": 9.41}, "gap_eV": {"r²SCAN+rVV10": 2.96, "r²SCAN": 2.97, "PBEsol": 2.49, "LDA": 2.54, "HSE06": 3.74}, "lattice_constants_A": {"r²SCAN+rVV10": [3.243, 5.187], "r²SCAN": [3.249, 5.194], "PBEsol": [3.247, 5.185], "LDA": [3.221, 5.147], "HSE06": [3.245, 5.18]}, "what_explains_them_in_r²SCAN+rVV10": {"c_over_a": 1.6, "mean_u": 0.383, "least_and_most_buckling_of_a_column_A": [0.1, 0.8], "volume_per_cation_site_A3": 23.62, "density_g_per_cm3": 4.194, "by_element": {"Al": {"coordination": 3.9, "bond_A": 1.91, "bader_charge_e": 2.48, "born_charge_11_33_e": [2.61, 2.6], "shift_against_N_pm_per_MV_per_cm": 0.25, "shift_against_N_pm_per_percent_of_strain": 0.65}, "La": {"coordination": 4.5, "bond_A": 2.4, "bader_charge_e": 1.84, "born_charge_11_33_e": [3.89, 4.07], "shift_against_N_pm_per_MV_per_cm": 0.52, "shift_against_N_pm_per_percent_of_strain": 1.33}, "N": {"coordination": 3.4, "bond_A": 1.915, "bader_charge_e": -2.38, "born_charge_11_33_e": [-2.82, -2.84]}}, "largest_shear_stress_that_the_held_shape_leaves_GPa": 2.1, "effective_polar_frequency_11_33_per_cm": [512, 495], "ions'_part_of_the_permittivity_33": {"linear": 6.91, "between fields of ±1 MV/cm": 6.89}, "with_the_ions_clamped": {"e33_C_per_m2": -0.58, "C33_GPa": 432}, "ions'_part_of_e33_C_per_m2": {"linear": 1.48, "between strains of ±0.5%": 1.47}}}}, "changes": {"from": "AlN with La on 16.7% of the cation sites, stress-free", "the wurtzite phase's static permittivity along c": {"r²SCAN+rVV10": -1.13, "r²SCAN": -1.12, "PBEsol": -1.17, "LDA": -1.15, "HSE06": -1.13, "methods_agree_on_the_sign": "yes"}, "the wurtzite phase's e33, in C/m²": {"r²SCAN+rVV10": -0.27, "r²SCAN": -0.25, "PBEsol": -0.3, "LDA": -0.33, "HSE06": -0.26, "methods_agree_on_the_sign": "yes"}, "the wurtzite phase's d33 with its plane clamped, in pm/V": {"r²SCAN+rVV10": -1.32, "r²SCAN": -1.24, "PBEsol": -1.65, "LDA": -1.67, "HSE06": -1.33, "methods_agree_on_the_sign": "yes"}, "the wurtzite phase's thickness coupling kt², in %": {"r²SCAN+rVV10": -1.7, "r²SCAN": -1.4, "PBEsol": -2.1, "LDA": -2.3, "HSE06": -1.7, "methods_agree_on_the_sign": "yes"}, "the wurtzite phase's C33, in GPa": {"r²SCAN+rVV10": 55, "r²SCAN": 54, "PBEsol": 56, "LDA": 60, "HSE06": 57, "methods_agree_on_the_sign": "yes"}}, "r²SCAN+rVV10_structure_of_the_wurtzite_phase": {"cell_A": [[9.728, 0.0, 0.0], [0.0, 11.233, 0.0], [0.0, 0.0, 10.374]], "fractional_positions": {"Al": "0.9875 0.0014 0.9970; 0.1583 0.2533 0.9948; 0.0028 0.1669 0.2461; 0.1557 0.4174 0.2540; 0.9875 0.0014 0.4970; 0.1583 0.2533 0.4948; 0.0028 0.1669 0.7461; 0.1557 0.4174 0.7540; 0.9872 0.4960 0.9980; 0.1496 0.7571 0.9969; 0.0082 0.6651 0.2453; 0.1496 0.9148 0.2535; 0.9872 0.4960 0.4980; 0.1496 0.7571 0.4969; 0.0082 0.6651 0.7453; 0.1496 0.9148 0.7535; 0.5096 0.2378 0.0038; 0.3263 0.1649 0.2529; 0.5096 0.2378 0.5038; 0.3263 0.1649 0.7529; 0.5013 0.7613 0.0009; 0.3189 0.6923 0.2520; 0.5002 0.9241 0.2504; 0.5013 0.7613 0.5009; 0.3189 0.6923 0.7520; 0.5002 0.9241 0.7504; 0.6795 0.9949 0.9939; 0.8347 0.2466 0.9960; 0.6757 0.1474 0.2438; 0.8505 0.4076 0.2519; 0.6795 0.9949 0.4939; 0.8347 0.2466 0.4960; 0.6757 0.1474 0.7438; 0.8505 0.4076 0.7519; 0.6847 0.4939 0.0157; 0.8445 0.7537 0.0031; 0.8462 0.9206 0.2463; 0.6847 0.4939 0.5157; 0.8445 0.7537 0.5031; 0.8462 0.9206 0.7463", "La": "0.3304 0.9938 0.9981; 0.5118 0.3926 0.2558; 0.3304 0.9938 0.4981; 0.5117 0.3926 0.7558; 0.3197 0.5141 0.9993; 0.3197 0.5141 0.4993; 0.6669 0.6824 0.2504; 0.6669 0.6824 0.7504", "N": "0.0011 0.0079 0.1833; 0.1679 0.2527 0.1833; 0.9989 0.1629 0.4351; 0.1289 0.4048 0.4311; 0.0011 0.0079 0.6833; 0.1679 0.2527 0.6833; 0.9989 0.1629 0.9351; 0.1289 0.4048 0.9311; 0.0030 0.4998 0.1839; 0.1587 0.7560 0.1817; 0.9976 0.6590 0.4344; 0.1245 0.9075 0.4315; 0.0030 0.4998 0.6839; 0.1587 0.7560 0.6817; 0.9976 0.6590 0.9344; 0.1245 0.9075 0.9315; 0.3200 0.9985 0.2387; 0.5011 0.1958 0.1766; 0.3347 0.2045 0.4283; 0.5267 0.4041 0.4920; 0.3200 0.9985 0.7387; 0.5011 0.1958 0.6766; 0.3347 0.2045 0.9283; 0.5267 0.4041 0.9920; 0.3126 0.5209 0.2371; 0.4643 0.7765 0.1740; 0.3282 0.7173 0.4307; 0.5373 0.9074 0.4245; 0.3126 0.5209 0.7371; 0.4643 0.7765 0.6740; 0.3282 0.7173 0.9307; 0.5373 0.9074 0.9245; 0.6766 0.9877 0.1815; 0.8360 0.2432 0.1863; 0.6732 0.1596 0.4320; 0.8333 0.4097 0.4376; 0.6766 0.9877 0.6815; 0.8360 0.2432 0.6863; 0.6732 0.1596 0.9320; 0.8333 0.4097 0.9376; 0.7044 0.4894 0.1918; 0.8705 0.7665 0.1810; 0.6682 0.6649 0.4868; 0.8349 0.9140 0.4326; 0.7044 0.4894 0.6918; 0.8705 0.7665 0.6810; 0.6682 0.6649 0.9868; 0.8349 0.9140 0.9326"}}, "run_times": ["one phase's search with PET-MAD, and its r²SCAN+rVV10 relaxations in our DFT code, 2 runs (96 atoms): 182 to 242 s each on 8 vCPUs (AMD EPYC, Intel Xeon).", "r²SCAN+rVV10 relaxations and responses to fields and strains, for 1 phase, in our DFT code (96 atoms): 2,269 s on 16 vCPUs (Intel Xeon).", "the phases relaxed again in r²SCAN, in our DFT code, with steps from PET-MAD (96 atoms): 46 s on 8 vCPUs (AMD EPYC).", "r²SCAN relaxations and responses to fields and strains, for 1 phase, in our DFT code (96 atoms): 476 s on 16 vCPUs (AMD EPYC).", "the phases relaxed again in PBEsol, in our DFT code, with steps from PET-MAD (96 atoms): 48 s on 8 vCPUs (AMD EPYC).", "PBEsol relaxations and responses to fields and strains, for 1 phase, in our DFT code (96 atoms): 488 s on 16 vCPUs (AMD EPYC).", "the phases relaxed again in LDA, in our DFT code, with steps from PET-MAD (96 atoms): 40 s on 8 vCPUs (AMD EPYC).", "LDA relaxations and responses to fields and strains, for 1 phase, in our DFT code (96 atoms): 308 s on 16 vCPUs (AMD EPYC).", "HSE06 relaxations and responses to fields and strains, for 1 phase, in our DFT code (96 atoms): 149 s on one H100."]}